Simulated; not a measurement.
{"film": "amorphous In–Ga–Zn oxide (In:Ga:Zn = 5:1:6)", "defect": "one added H", "method": "Plane-wave PAW DFT in VASP 6.6.1, with the potentials In_d, Ga_d_GW, Zn, O and H, at 450 eV, in a periodic amorphous cell of about 72 metal atoms, made self-consistent at the one k-point (¼, ¼, ¼). Each run begins with a rough one in PBEsol, which in a charged cell gives a BRMIX warning, as it starts from neutral atoms. Every run is a single point at a structure that r²SCAN relaxed in our DFT code, in a cell that a learned potential had quenched. A defect's structure is a minimum from a search about one site. It needn't be the lowest there, nor its charge the stable one. The cell has one defect for about 100 O, and a uniform background cancels any charge. Its O are matched to the perfect film's by the least movement, which also names any vacant site, and a distance from the defect is from the nearest of that site and its H. r²SCAN and LAK are meta-GGAs, and HSE06 is a screened hybrid. A hyperfine coupling, as ESR or ENDOR sees it, is between the cell's one unpaired electron and a nucleus, with the atoms at rest, scalar relativity and no spin–orbit coupling. It has an isotropic (Fermi contact) part and a dipolar one, and its principal values include both. The core's polarisation is included for O, and left out for the metals. The nuclear g-factors are 5.586 for ¹H, −0.758 for ¹⁷O, 1.231 for ¹¹⁵In, 1.344 for ⁶⁹Ga and 0.350 for ⁶⁷Zn, from PySCF's table. An atom's spin is that within its own sphere, so the atoms' spins add up to less than one, and H's small sphere holds only about 37% of a neutral H atom's. The spread is the share of the atoms over which the spin lies, by the participation ratio of their spins' sizes. The pattern's standard deviation is that in field of all the ESR lines together, resolved splittings included, from the couplings of all the cell's In, Ga and H, taken as those isotopes, over all directions, at a g of 2 and in a much greater field. It isn't one line's width, and where one nucleus gives most of it, ESR may see separate lines. In, Ga and Zn count as bonded to O within 2.65, 2.35 and 2.5 Å, and to H within 2.45, 2.2 and 2.25, and H to O within 1.3.", "film's_making": "The film is modelled by 7 cubic, periodic and stoichiometric cells of 162 atoms, with no surface and no hydrogen of their own. A learned potential cooled each from a melt, at 10 K/ps from 1,900 to 700 K, at no pressure. 1 more of this film's cells was dropped for beginning to crystallise. r²SCAN relaxed the cells to zero pressure, though a cube keeps a shear stress of about 1 GPa, and aged them: it put a vacancy (neutral, and +2) or a proton at each O, or a hydride beside each metal atom, relaxed, undid that and relaxed again, and kept any form that was over 0.04 eV lower with no O–O or metal–metal bond. A wider search can still find lower ones. A sputtered or ALD film isn't made so, and its structure may differ.", "known_errors": "Such a form is almost never the stable one, and many sites have none. Of about 2,100, 99% lay over the mean of the two neighbouring charges in HSE06, and a neutral H atom by 1.7 to 3.2 eV. In eight small radicals in r²SCAN, each element's largest principal values were on average within 3% of those of PySCF with all electrons. In another, whose spin lies in a p orbital of O, r²SCAN's isotropic part there was 50% too large, and HSE06's 4%. At a Zn with spin in its d shell, the core's term that is left out can exceed the isotropic coupling. In six defects' cells in r²SCAN, four k-points moved the largest isotropic coupling by at most 3%, though in three the gap closed, so a larger cell, which wasn't tried, might not hold the electron so. LAK's and HSE06's values are at r²SCAN's structure, and would differ at their own. No second code has repeated a film.", "lab_check": "Against the largest principal values at ten nuclei, of interstitial Zn in ZnSe, H in CaF₂, muonium in MgO and the radicals ZnH, GaO and InO, HSE06's median miss was 5%, with eight within 30%, which passes our bars of 15% and three quarters. r²SCAN's was 5%, and LAK's 6%. But the only Ga and In among them, in GaO and InO, were 46 and 68% too small in HSE06, 30 and 44% in r²SCAN, and 10 and 12% in LAK. We found no measured coupling of a vacancy, or in a film.", "series": "Hyperfine couplings: added H atoms in amorphous In–Ga–Zn oxide (In:Ga:Zn = 5:1:6)", "cell": {"name": "cell 5, site 156", "atoms_with_no_defect": "In30 Ga6 Zn36 O90", "side_Å": 12.78, "film's_density_g/cm³": 6.14}, "charge": "0", "hydrogen_is": "H on metal", "about_this_form": ["This form is a minimum in r²SCAN, but not in HSE06. Relaxing it in HSE06 in our DFT code led to another structure, with a move of 1.4 Å and a formation energy about 2.0 eV lower, whose highest electron lies in the conduction band. All values here, HSE06's included, are at r²SCAN's structure."], "electrons": "one fewer than O²⁻, OH⁻, H⁻ and H₂ need, as with a neutral H atom or a hole on O", "spin's_spread": {"r²SCAN": 0.057, "LAK": 0.057, "HSE06": 0.044}, "atom_with_the_most_spin_in_its_sphere": {"r²SCAN": "O 156", "LAK": "O 156", "HSE06": "H 162"}, "nuclei,_which_are_any_H_and_the_atoms_with_the_most_spin_or_contact_density": [{"nucleus": "¹H of atom 162", "neighbours_(and_how_many_O_each_metal_has)": "Zn at 1.68 Å (4 O), Zn at 1.99 Å (4 O); nearest O at 2.35 and 2.55 Å", "spin_in_s,_p_and_d": {"r²SCAN": "0.159 0.000 0.000", "LAK": "0.156 0.000 0.000", "HSE06": "0.195 0.000 0.000"}, "isotropic_coupling_MHz": {"HSE06": 744}, "principal_values_MHz": {"HSE06": [742, 744, 746]}}, {"nucleus": "¹⁷O of atom 156", "neighbours_(and_how_many_O_each_metal_has)": "Zn at 1.96 Å (4 O), Zn at 1.99 Å (4 O), Zn at 2.04 Å (4 O), Zn at 2.07 Å (4 O)", "from_the_defect_Å": 2.34, "in_the_perfect_film": "Zn at 1.95 Å (4 O), Zn at 2.01 Å (5 O), Zn at 2.04 Å (4 O), Zn at 2.07 Å (4 O)", "moved_from_there_Å": 0.14, "spin_in_s,_p_and_d": {"r²SCAN": "0.005 0.166 0.000", "LAK": "0.006 0.176 0.000", "HSE06": "0.006 0.185 0.000"}, "isotropic_coupling_MHz": {"HSE06": -35}, "principal_values_MHz": {"HSE06": [0, -1, -105]}}, {"nucleus": "¹⁷O of atom 75", "neighbours_(and_how_many_O_each_metal_has)": "Zn at 2.03 Å (4 O), Zn at 2.08 Å (4 O), In at 2.25 Å (5 O), In at 2.26 Å (6 O)", "from_the_defect_Å": 2.56, "in_the_perfect_film": "Zn at 2.06 Å (5 O), Zn at 2.07 Å (4 O), In at 2.13 Å (5 O), In at 2.20 Å (6 O)", "moved_from_there_Å": 0.21, "spin_in_s,_p_and_d": {"r²SCAN": "0.003 0.068 0.000", "LAK": "0.003 0.069 0.000", "HSE06": "0.003 0.072 0.000"}, "isotropic_coupling_MHz": {"HSE06": -22.0}, "principal_values_MHz": {"HSE06": [-8.1, -8.5, -49.3]}}, {"nucleus": "⁶⁷Zn of atom 71", "neighbours": "O at 1.96, 1.99, 2.08 and 2.17 Å; H at 1.68 Å; nearest metal In at 2.96 Å", "from_the_defect_Å": 1.68, "in_the_perfect_film": "O at 2.01, 2.06, 2.13, 2.14 and 2.19 Å; nearest metal Zn at 2.97 Å", "moved_from_there_Å": 0.23, "spin_in_s,_p_and_d": {"r²SCAN": "-0.008 -0.002 0.078", "LAK": "-0.009 -0.004 0.083", "HSE06": "-0.010 0.000 0.071"}, "principal_values_MHz": {"HSE06": [-27.1, -52.4, -58.6]}}, {"nucleus": "⁶⁷Zn of atom 59", "neighbours": "O at 1.90, 1.93, 2.06 and 2.33 Å; H at 1.99 Å; nearest metal Zn at 2.89 Å", "from_the_defect_Å": 1.99, "in_the_perfect_film": "O at 1.95, 2.00, 2.00, 2.16 and 2.24 Å; nearest metal Zn at 2.81 Å", "moved_from_there_Å": 0.14, "spin_in_s,_p_and_d": {"r²SCAN": "-0.005 0.003 0.026", "LAK": "-0.005 0.003 0.026", "HSE06": "-0.006 0.004 0.022"}, "isotropic_coupling_MHz": {"HSE06": -27.7}, "principal_values_MHz": {"HSE06": [-21.4, -28.1, -33.6]}}, {"nucleus": "⁶⁷Zn of atom 43", "neighbours": "O at 1.88, 1.93, 1.98 and 2.07 Å; nearest metal Zn at 2.74 Å", "from_the_defect_Å": 4.34, "in_the_perfect_film": "O at 1.90, 1.94, 1.99 and 2.07 Å; nearest metal Zn at 2.69 Å", "moved_from_there_Å": 0.14, "spin_in_s,_p_and_d": {"r²SCAN": "-0.002 0.004 0.017", "LAK": "-0.002 0.004 0.018", "HSE06": "-0.002 0.004 0.012"}, "isotropic_coupling_MHz": {"HSE06": -11.5}, "principal_values_MHz": {"HSE06": [-7.1, -12.8, -14.5]}}, {"nucleus": "¹¹⁵In of atom 13", "neighbours": "O at 2.07, 2.09, 2.11, 2.17 and 2.17 Å; nearest metal Zn at 3.08 Å", "from_the_defect_Å": 2.55, "in_the_perfect_film": "O at 2.06, 2.11, 2.14, 2.15 and 2.19 Å; nearest metal Zn at 3.12 Å", "moved_from_there_Å": 0.07, "spin_in_s,_p_and_d": {"r²SCAN": "-0.002 -0.002 0.001", "LAK": "-0.002 -0.003 0.001", "HSE06": "-0.002 -0.003 0.001"}, "isotropic_coupling_MHz": {"HSE06": -60.9}, "principal_values_MHz": {"HSE06": [-59.6, -59.8, -63.4]}}], "ESR_pattern's_standard_deviation_mT": {"whole": {"r²SCAN": 14.1, "LAK": 13.6, "HSE06": 16.2}, "without_the_nucleus_that_adds_most": {"r²SCAN": 8.7, "LAK": 8.4, "HSE06": 9.3}}, "run_times": ["r²SCAN single point with spin, and hyperfine couplings, in VASP (163 atoms): 1,870 s on 16 vCPUs (AMD EPYC).", "LAK single point with spin, and hyperfine couplings, in VASP (163 atoms): 1,938 s on 16 vCPUs (AMD EPYC).", "HSE06 single point with spin, and hyperfine couplings, in VASP (163 atoms): 3,209 s on 32 vCPUs (AMD EPYC)."]}